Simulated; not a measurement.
{"formula": "Sc2IrCuIn4", "space_group": "Amm2", "property": "Bader charges", "method": {"name": "r²SCAN, with Bader's analysis of the density", "program": "our DFT code", "known_error": "In our tests on over 100 crystals, our DFT code's and VASP's mean charges of an element differed by 0.01 e in the median, and by about 0.3 e at most, in perchlorates, where our DFT code's match a calculation with all the electrons."}, "notes": ["Sites are numbered by element in the order of the structure's list, and are given only where an element's atoms differ by 0.05 e or more.", "A Bader charge is not an oxidation state: in a salt it's usually smaller, and in an alloy it also counts how the atoms share the space.", "Our own script averages the atoms' charges, and gives any maximum of the density on a bond between two like atoms of a non-metal or metalloid to those atoms.", "Electrons between the atoms, as in an electride, count as an atom's unless the density has a maximum there.", "The values leave out spin–orbit coupling."], "structure": {"cell": {"a": 7.471, "b": 4.215, "c": 10.148}, "sites": [["Sc", "2a", 0, 0, 0], ["Sc", "2b", 0.5, 0, 0.1475], ["Ir", "2a", 0, 0, 0.2947], ["Cu", "2b", 0.5, 0, 0.8615], ["In", "4c", 0.2054, 0, 0.7133], ["In", "4c", 0.3043, 0, 0.439]], "relaxed_in": "r²SCAN", "starting_structure": "a calculated one from the Open Quantum Materials Database"}, "values": {"mean_charges_e": {"Sc": 1.55, "Ir": -1.78, "Cu": -0.86, "In": -0.11}, "charges_of_unlike_sites_e": {"Sc1": 1.6, "Sc2": 1.49, "In1": -0.04, "In2": -0.19}, "mean_basin_volumes_Å3": {"Sc": 12.8, "Ir": 26.2, "Cu": 18.2, "In": 22.4}}, "ground_state": {"method": "r²SCAN", "program": "our DFT code", "energy_above_hull_meV_per_atom": 51, "magnetic_order": "none"}, "run_times": {"this_property": ["Our DFT code, r²SCAN single point with Bader charges (8 atoms, 540 k-points): 52 s on 4 vCPUs (Intel Xeon)."]}}